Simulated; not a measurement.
{"step": "Ti(N(CH3)2)Cl2* → TiCl2* + N(CH3)2*", "face": "γ-TiAl(110)", "about": "Part of a network of reactions for the thermal atomic layer deposition of TiAl on itself. The slab was cut from the crystal at rev-vdW-DF2's lattice (a = 2.808, c = 4.064 Å), and is 8.4 Å thick, with its lowest 57% of atoms held and Al outermost. Its indices are those of the usual four-atom cell, whose a is √2 times that one. In rev-vdW-DF2 it had the lowest surface energy, by only 1 to 3%, of 8 endings of 5 low-index faces that aren't polar, each in its smallest cell, at chemical potentials midway between those of the film's equilibria with its two neighbouring solids. In rev-vdW-DF2's tests of this slab with Cl, CO and an adatom, a finer k-mesh than the energies' moved an energy of adsorption by up to 0.02 eV (1.3%), a wider cell (where the site was the same) by 0.02 eV (1.4%), and more held layers by 0.09 eV (6.0%), where the percentages are of those energies' mean size. The film is taken to be this form of the crystal, though it may grow in another, or be amorphous. The clean slab has no moment in rev-vdW-DF2, but r²SCAN+rVV10 has a magnetic state that is 5 meV an atom lower, which isn't used.", "method": "Plane-wave PAW DFT in our DFT code. rev-vdW-DF2 made the structures and vibrations, from starts that learned potentials proposed, and r²SCAN+rVV10, optB88-vdW and RPBE are single points on those structures. optB88-vdW is close kin to rev-vdW-DF2, so their agreement shows little, and RPBE has no dispersion, so it binds large fragments too weakly. A star marks what is adsorbed. Each fragment is alone in its cell on a clean face, where a film that grows is crowded and rough. Energies are electronic, with no zero-point energy unless they say so. The slab is Al48Ti36, with its lowest 48 atoms held, in a cell of 1.37 nm² by 25 Å, with a dipole correction. Its k-mesh is 2×2 shifted for structures and 3×3 for energies, which are extrapolated from a Gaussian smearing of 0.2 eV. Each energy had a search for lower electronic states. rev-vdW-DF2's also tested for a magnet, and the other methods have spin only where it found one. Wavenumbers are with the slab held still, so by the reduced mass the stretch of a bond to one of its atoms is too low, by up to about half where that atom is much the lighter. Reactants and products are each at their lowest found, and apart, from runs that aren't among those timed here. Atoms count as bonded within 1.22 times the sum of their covalent radii plus 0.1 Å, and hollows of different stacking aren't told apart.", "search": "The learned potential PET-MAD began 18 scans and 40 guesses with the bonds half made, and refined the lowest, which it also tried at 24 other places. Another learned potential climbed from 32 copies of the lowest tops. DFT tried 2 of the lowest paths, and a lower one may exist. Moves between sites and conformers are taken to be faster than the step. One calculator jumped between all these structures, which is the likely cause of any warning on its trajectory's energy.", "known_errors": ["Against 15 barriers of small molecules on Ru, Rh, Ir and NiAl, derived from measurements (three are those of functionals that match molecular beams, one of them RPBE), the mean absolute error was 0.41 eV (46% of the mean size) in rev-vdW-DF2, 0.50 (55%) in r²SCAN+rVV10, 0.35 (39%) in optB88-vdW and 0.16 (18%) in RPBE. On average rev-vdW-DF2 put the 7 from the gas 0.56 eV (77%) too low, the 5 splittings on the surface 0.29 eV (31%) too low and the 3 recombinations 0.28 eV (22%) too high. In rev-vdW-DF2, 29 differences between them of over 0.2 eV (0.87 on average) were 58% off, and 86% had the right sign. So rev-vdW-DF2 missed our pass mark (0.2 eV and 25%, with differences under 50% off and 85% right in sign). RPBE met it. Trends between faces are barely tested. No measured case had a halogen, a precursor or a large ligand, or was on Mo or a silicide.", "In all 26 whole reactions that were checked against tabulated enthalpies (of metal halides, carbonyls and RuO₄), all four methods put the way from the gaseous precursor to the film too far uphill, by a mean 1.6 to 1.9 eV a molecule (47% to 57% of the mean size). Their spread doesn't show this error, and how it's shared among the steps is unknown.", "A random 162 steps were searched again on PET-MAD alone, about three times as hard and from another seed. In rev-vdW-DF2 its top was over 0.1 eV lower (about 14% of a typical barrier) in 24, and that much higher in 11. Only 10 of the lower ones were converged saddles that lead to the products, and those were at most 0.5 eV lower.", "As a test of the program alone, VASP made r²SCAN+rVV10 single points on the same structures for 1099 steps of smaller fragments without spin. Its barriers differed from our DFT code's by a mean 0.004 eV (0.6% of their mean size), and by at most 0.03."], "outcome": "The top is a saddle that was converged on DFT's forces, with a negative curvature along its mode. DFT relaxations from its two sides gave the structures before and after it. Those could stop at 0.05 eV/Å, so either may be a shelf and no true minimum.", "top_above_the_reactants_eV": {"rev-vdW-DF2": 0.93, "r²SCAN+rVV10": 1.08, "optB88-vdW": 0.92, "RPBE": 0.82, "range": "0.26 eV, 28% of their mean size (0.16 eV without RPBE)"}, "reaction_energy_eV": {"rev-vdW-DF2": 0.31, "r²SCAN+rVV10": 0.4, "optB88-vdW": 0.32, "RPBE": 0.21, "range": "0.19 eV, 61% of their mean size (0.09 eV without RPBE)", "signs": "agree"}, "rates": {"about": "By transition-state theory, at kT/h over the highest in free energy of the top and the two sides, with no tunnelling, diffusion or count of equivalent paths. Where two fragments meet, a constant is per site, and is to be multiplied by both coverages. The adsorbate's atoms vibrate harmonically on a rigid slab, with imaginary modes and those under 50 cm⁻¹ raised to that, which understates the entropy of what is loosely bound.", "°C": [200, 300, 400], "forward": {"rev-vdW-DF2_zero_point_change_to_the_top_eV": -0.03, "rev-vdW-DF2_prefactor_over_the_top_at_300_°C_per_s": "5.2e+12", "log10_rate_constant_per_s": {"rev-vdW-DF2": [3.1, 4.8, 6.0], "r²SCAN+rVV10": [1.5, 3.5, 4.9], "optB88-vdW": [3.2, 4.9, 6.1], "RPBE": [4.3, 5.8, 6.9], "range": [2.8, 2.3, 2.0], "range_without_RPBE": [1.7, 1.4, 1.2]}}, "backward": {"rev-vdW-DF2_zero_point_change_to_the_top_eV": -0.03, "rev-vdW-DF2_prefactor_over_the_top_at_300_°C_per_s": "5.6e+12", "log10_rate_constant_per_s": {"rev-vdW-DF2": [6.4, 7.5, 8.3], "r²SCAN+rVV10": [5.8, 7.0, 7.9], "optB88-vdW": [6.6, 7.7, 8.5], "RPBE": [6.6, 7.7, 8.4], "range": [0.8, 0.7, 0.6], "range_without_RPBE": [0.8, 0.7, 0.6]}}}, "in_rev-vdW-DF2": {"apart": {"Ti(N(CH3)2)Cl2*": "Ti to 4 Al and 1 Ti; N to 1 Al; Cl to 1 Al", "TiCl2*": "Ti to 4 Al and 1 Ti; Cl to 1 Al (×2)", "N(CH3)2*": "N to 2 Al"}, "along_the_path": {"before": {"eV_against_the_top_on_the_structures_mesh": -0.91, "parting_Ti1–N6_Å": 2.1, "bonded": "Ti to 4 Al and 1 Ti; N to 1 Al; Cl to 1 Al (×2)"}, "top": {"eV_against_the_top_on_the_structures_mesh": 0.0, "parting_Ti1–N6_Å": 3.32, "bonded": "Ti to 4 Al and 1 Ti; N to 1 Al; Cl to 1 Al (×2)"}, "after": {"eV_against_the_top_on_the_structures_mesh": -0.45, "parting_Ti1–N6_Å": 3.84, "bonded": "Ti to 4 Al and 1 Ti; N to 2 Al; Cl to 1 Al (×2)"}}, "at_the_top": {"bonds_to_the_slab_Å": {"Ti1–Ti(s)": [2.6], "Ti1–Al(s)": [2.77, 2.86, 2.88, 2.88], "N6–Al(s)": [1.9], "Cl11–Al(s)": [2.47], "Cl12–Al(s)": [2.5]}, "own_bonds_Å": {"C2–N6": 1.46, "N6–C7": 1.46, "Ti1–Cl11": 2.37, "Ti1–Cl12": 2.35}, "bader_charge_e": -1.28, "bader_charges_e": {"Ti1": 0.98, "C2": 0.31, "N6": -1.37, "C7": 0.32, "Cl11": -0.76, "Cl12": -0.75}, "work_function_eV": {"clean": 4.29, "with_it": 4.25}, "d_band_centre_of_the_bonded_atoms_when_clean_eV": 1.13, "moment_of_the_cell_μB": 0.49, "largest_move_of_a_slab_atom_Å": 0.19, "wavenumbers_cm-1": "116i 59 67 83 91 120 125 142 149 159 174 210 241 258 299 327 354 484 918 1029 1063 1108 1120 1214 1382 1403 1412 1425 1430 1458 2858 2868 2895 2911 2979 3001", "structure_Å": "Ti1 0.00 0.00 1.35; C2 1.29 -3.10 2.70; H3 1.73 -4.05 3.07; H4 0.40 -3.34 2.11; H5 0.97 -2.53 3.59; N6 2.27 -2.36 1.90; C7 3.45 -2.08 2.71; H8 3.95 -3.02 3.03; H9 3.17 -1.52 3.63; H10 4.18 -1.48 2.15; Cl11 -1.63 -1.30 2.48; Cl12 1.61 1.28 2.50; Ti(s) 0.11 -0.13 -1.24; Al(s) 2.12 -1.56 0.19; Al(s) -2.08 -1.52 0.06; Al(s) 2.21 1.29 0.07; Al(s) -2.05 1.30 0.02"}}, "doubts": ["Some of these results are doubtful; see the notes after them."], "notes_on_the_results": {"doubts": ["TiCl2* has a moment, but r²SCAN+rVV10 would make the whole slab a magnet. So that method ran without spin, and its energy includes rev-vdW-DF2's change with spin, of -0.02 eV.", "TiCl2* has a moment in RPBE that differs from rev-vdW-DF2's by over 2 μB, so that energy may include the slab's own magnetism.", "The top has a moment, but r²SCAN+rVV10 would make the whole slab a magnet. So that method ran without spin, and its energy includes rev-vdW-DF2's change with spin, of -0.04 eV.", "The top has a moment in RPBE that differs from rev-vdW-DF2's by over 2 μB, so that energy may include the slab's own magnetism."]}, "run_times": ["a search for a fragment's poses with the learned potential PET-MAD (96 atoms): 1,140 s on 16 vCPUs (Intel Xeon).", "a search for a step's saddles with the learned potential PET-MAD (96 atoms): 2,073 s on 16 vCPUs (Intel Xeon).", "rev-vdW-DF2 search for a saddle and its ends in our DFT code, with the learned potential PET-MAD choosing the steps (96 atoms): 1,407 s on 16 vCPUs (Intel Xeon).", "rev-vdW-DF2 relaxation of a slab in our DFT code (84 atoms): 24 s on 16 vCPUs (AMD EPYC).", "rev-vdW-DF2 single point on a slab in our DFT code, with a search for lower electronic states, 4 runs (84 to 96 atoms): 22 to 635 s each on 16 vCPUs (AMD EPYC, Intel Xeon).", "r²SCAN+rVV10 single point on a slab in our DFT code, with a search for lower electronic states, 2 runs (84 to 96 atoms): 85 to 163 s each on 16 vCPUs (AMD EPYC).", "optB88-vdW single point on a slab in our DFT code, with a search for lower electronic states, 2 runs (84 to 96 atoms): 35 to 400 s each on 16 vCPUs (AMD EPYC, Intel Xeon).", "RPBE single point on a slab in our DFT code, with a search for lower electronic states, 2 runs (84 to 96 atoms): 26 to 867 s each on 16 vCPUs (AMD EPYC, Intel Xeon).", "searches for saddles and their ends with a learned potential, and not DFT (96 atoms): 34 s on one shared H100.", "rev-vdW-DF2 force constants of an adsorbate by finite differences in our DFT code, 2 runs (96 atoms): 790 to 1,250 s each on 16 vCPUs (AMD EPYC, Intel Xeon)."]}